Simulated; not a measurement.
{"property": "formation energy and charge levels of a defect in a 2D semiconductor or insulator", "host": "monolayer WSe₂ (2H) under 2% biaxial tension", "formula": "WSe2", "defect": "an interstitial of H inside the layer", "symbol": "H_i", "series": ["Interstitials in monolayer WSe₂ under 2% biaxial tension, with what is put in changing", "H_i in monolayer WSe₂, with the biaxial strain changing"], "method": "Plane-wave PAW DFT in our DFT code, on a free-standing monolayer that repeats only in its plane, with no symmetry and no vibrations. r²SCAN+rVV10 made 72 rough relaxations in a cell of 48 sites at one k-point, from different sites, remade bonds, random moves and net spins, and from the lowest neutral shapes among 120 relaxations in a learned potential. The search had no starts from the learned potential PET-MAD. In 3,051 other cases its starts gave a neutral form over 0.1 eV (4% of a typical gap) below the other first starts' in 1.0%, and such a form of another defect in 2.4%. That test covered only neutral states. r²SCAN+rVV10 relaxed the lowest few at each charge in the main cell of 108 sites at Γ, and HSE06, which has no dispersion here, relaxed the lowest few of those, and each charge's shape at the next. r²SCAN+rVV10 also tried HSE06's lowest. rev-vdW-DF2 relaxed only r²SCAN+rVV10's lowest, or failing that HSE06's. Each of these three functionals has its own lattice, which is strained and held. Forces were brought under 0.025 eV/Å. The charges from −2 to +2 were tried. The screened hybrid is a single point on HSE06's structure. It is r²SCAN with a share of exact exchange that follows the sheet's calculated screening, from 6% at short range to 100% at long range. Spin–orbit coupling is only in the values that name it, which are single points with any moment along the normal. Each listed charge's lowest state in the main cell was tested by our DFT code's search for lower electronic states. A charged cell is corrected to a lone defect by our own form of the dielectric-slab correction (after Komsa and others, Phys. Rev. X 4, 031044), with r²SCAN+rVV10's static polarisabilities and the far atoms' potentials.", "lab_check_and_known_error": "This kind missed its lab check for levels, sites and ionisation energies, and passed it for the type of doping. The levels were measured by tunnelling in Mo and W dichalcogenides on substrates, while these sheets are free, and are themselves uncertain by 0.1 to 0.35 eV. With spin–orbit shifts added, HSE06's one-electron levels missed 21 measured depths by 0.30 eV on average (14% of the gap, against a mark of 10%), mostly by being shallower, and ordered 87% of clearly different pairs rightly. Its charge transition levels missed 12 by 0.29 eV (15%), the screened hybrid's by 0.27 (14%), and both ordered only 55% rightly. HSE06 had the measured type of doping in 24 of 26 cases, and the site, shape or spin in 10 of 14, some of them measured on thicker crystals, and two hosts' ionisation energies missed by 3% on average. Before doubtful measurements were set aside those were 25 of 29, 10 of 15 and, for three hosts, 6%. No formation energy was checked against a measurement. In r²SCAN+rVV10, and mostly in Mo and W dichalcogenides, a cell about twice as large moved formation energies and levels by 0.02 eV on average (under 1% of the mean energy or gap), though a shallow carrier's can move by 0.2. In that functional VASP repeated 49 formation energies to 0.02 eV on average (0.7% of their mean size), and 99 levels to under 0.01 eV (0.3% of the gap). In 59 cases from across this kind, a search with three times the starts found an HSE06 state that was over 0.1 eV lower (4% of a typical gap) at 10 of 195 charges, by up to 0.85 eV, though at none in a Mo or W dichalcogenide.", "definitions": "A defect counts as named while its guests stay near their sites and no other atom leaves its own by most of a bond. Other defects of the same atoms, such as swaps, weren't searched in full. Charge transition levels are thermodynamic, between the lowest shapes and spins found at each charge, and include the weakly screened energy of charging a sheet in vacuum. Of the band gaps, only the screened hybrid's and G₀W₀'s have that energy too, so a level just beyond another method's edge (a negative depth) can be inside a free sheet's gap. The screened hybrid's depths can be a few tenths of an eV too large, as its gap is mostly wider than G₀W₀'s and lacks spin–orbit coupling. A substrate or a dielectric would narrow the gap, and make donors and acceptors shallower. A carrier spreads over the cell if its mean weight on the outer half of the atoms is over 60% of that on all. A charge that is only such a carrier isn't counted, and a method that doesn't hold a charge has no value for its levels. A defect that is positive at mid-gap acts as a donor, and one that is negative as an acceptor, while a neutral one may still be a deep trap. There two charges are given where a level lies within 0.1 eV, and a neutral defect's spread carrier counts as given up. The screening length is 2π times the in-plane polarisability. One-electron levels are Kohn–Sham eigenvalues above that method's valence band, aligned by the far atoms with no charge correction. They're among the ten bands on either side of the last filled one, less those that spread over the cell. Without spin or spin–orbit coupling each holds two electrons. HSE06's solid reservoirs have r²SCAN+rVV10's cells, which are scaled to its own minimum unless they hold layers, chains or molecules. In a limit that is rich in one of the host's elements, the monolayer sets the other's, and no further compound is considered. A method in which the monolayer is unstable against its elements has no such limits. Heights count from the bent sheet, and nearest atoms are in Å from the defect's middle, with z along the normal. Moments are Hirshfeld's. A small v is a vacancy.", "notes": ["H_i(0) ended with another shape in rev-vdW-DF2 than it started with.", "H_i(-1) has opposed moments in HSE06, which favours them, so it may be a broken-symmetry stand-in for the true spin state. Its largest moment is 0.6 μB there, and 0.0 in r²SCAN+rVV10, where a search found a state only 6 meV lower, probably with moments.", "At the charge +2, r²SCAN+rVV10 didn't hold a further hole at the defect.", "At the charge -2, r²SCAN+rVV10 didn't hold a further electron at the defect."], "host_values": {"lattice_constants_Å": {"HSE06": [3.353], "r²SCAN+rVV10": [3.365], "rev-vdW-DF2": [3.37]}, "bonds_in_HSE06_Å": {"W–Se": [2.54]}, "band_gap_eV": {"HSE06": 1.79, "screened hybrid": 2.29, "r²SCAN+rVV10": 1.46, "rev-vdW-DF2": 1.37, "r²SCAN+rVV10 with spin–orbit coupling": 1.17}, "valence_band_from_the_vacuum_eV": {"HSE06": -5.56, "screened hybrid": -5.84, "r²SCAN+rVV10": -5.44, "rev-vdW-DF2": -5.41, "r²SCAN+rVV10 with spin–orbit coupling": -5.17}, "static_screening_length_in_r²SCAN+rVV10_Å": 45.5, "formation_energy_eV_per_formula_unit": {"HSE06": -1.91, "r²SCAN+rVV10": -1.59, "rev-vdW-DF2": -1.45}}, "formation_energy_when_neutral_eV": {"caution": "Some of these results are doubtful; see the notes after them.", "from H₂ gas": {"HSE06": 1.3, "r²SCAN+rVV10": 1.25, "rev-vdW-DF2": 1.23}, "notes_on_the_results": {"caution": ["In rev-vdW-DF2 a carrier spreads over the cell, unlike in HSE06."]}}, "energy_released_as_the_free_neutral_atom_joins_the_sheet_eV": {"HSE06": 0.97, "r²SCAN+rVV10": 1.08, "rev-vdW-DF2": 1.2}, "charge_with_the_Fermi_level_at_mid_gap": {"HSE06": "+1", "screened hybrid": "+1", "r²SCAN+rVV10": "+1", "rev-vdW-DF2": "+1"}, "charges_stable_within_the_gap": {"HSE06": [1, 0], "screened hybrid": [1, 0]}, "charge_transition_levels": [{"transition": "(+1/0)", "caution": "Some of these results are doubtful; see the notes after them.", "from_the_vacuum_eV": {"HSE06": -4.41, "screened hybrid": -4.41, "r²SCAN+rVV10": -4.43, "rev-vdW-DF2": -4.47, "r²SCAN+rVV10 with spin–orbit coupling": -4.44}, "above_the_valence_band_eV": {"HSE06": 1.15, "screened hybrid": 1.43, "r²SCAN+rVV10": 1.01, "rev-vdW-DF2": 0.94, "r²SCAN+rVV10 with spin–orbit coupling": 0.73}, "below_the_conduction_band_eV": {"HSE06": 0.64, "screened hybrid": 0.85, "r²SCAN+rVV10": 0.45, "rev-vdW-DF2": 0.43, "r²SCAN+rVV10 with spin–orbit coupling": 0.43}, "notes_on_the_results": {"caution": ["In rev-vdW-DF2 a carrier spreads over the cell, unlike in HSE06."]}}, {"transition": "(0/-1)", "caution": "Some of these results are doubtful; see the notes after them.", "from_the_vacuum_eV": {"HSE06": -3.52, "screened hybrid": -3.56, "r²SCAN+rVV10": -3.61, "rev-vdW-DF2": -3.7, "r²SCAN+rVV10 with spin–orbit coupling": -3.63}, "above_the_valence_band_eV": {"HSE06": 2.04, "screened hybrid": 2.29, "r²SCAN+rVV10": 1.83, "rev-vdW-DF2": 1.7, "r²SCAN+rVV10 with spin–orbit coupling": 1.54}, "below_the_conduction_band_eV": {"HSE06": -0.24, "screened hybrid": 0.0, "r²SCAN+rVV10": -0.37, "rev-vdW-DF2": -0.34, "r²SCAN+rVV10 with spin–orbit coupling": -0.38}, "notes_on_the_results": {"caution": ["The defect overlaps its images, so this value depends on the cell's size. In r²SCAN+rVV10 it moves by +0.13 eV from Γ to the zone's boundary. In rev-vdW-DF2 a carrier spreads over the cell, unlike in HSE06. At the charge -1 the carrier is lower when spread over the cell in HSE06 and r²SCAN+rVV10, where a higher state that holds it is counted."]}}], "agreement_of_the_methods": "HSE06, r²SCAN+rVV10 and rev-vdW-DF2 agree on the sign of the formation energy from the elements, and span 0.07 eV, or 5% of the largest. HSE06, screened hybrid, r²SCAN+rVV10 and rev-vdW-DF2 agree on its charge at mid-gap. From the vacuum, the 4 functionals' (+1/0) levels span 0.06 eV, or 3% of HSE06's gap. From the vacuum, the 4 functionals' (0/-1) levels span 0.18 eV, or 10% of HSE06's gap.", "states": [{"charge": 1, "method": "HSE06", "net_spin_μB": 0, "structure": "One H lies in the sheet's middle plane, in a hollow, with 3 W at 1.94 Å.", "Bader_charges_e": ["H -0.38"], "one_electron_levels_in_the_gap_eV": {"HSE06": [], "r²SCAN+rVV10 with spin–orbit coupling": []}, "charge_correction_eV": 0.72, "nearest_atoms": ["H 0.00 0.00 0.00", "W 0.00 1.94 0.00", "W 1.68 -0.97 0.00", "W -1.68 -0.97 0.00", "Se 1.71 0.99 1.66", "Se 0.00 -1.97 1.66", "Se 1.71 0.99 -1.66", "Se 0.00 -1.97 -1.66", "Se -1.71 0.99 1.66", "Se -1.71 0.99 -1.66", "W 3.37 1.95 0.00", "W -3.37 1.95 0.00", "W 0.00 -3.89 0.00"]}, {"charge": 0, "method": "HSE06", "net_spin_μB": 1, "structure": "One H lies in the sheet's middle plane, bridging two atoms, with 2 W at 1.85 Å.", "largest_moments_μB": ["W 0.73", "W 0.06", "W 0.06"], "Bader_charges_e": ["H -0.33"], "one_electron_levels_in_the_gap_eV": {"HSE06": ["0.75: up, filled, 65% on W, 28% on Se, 7% on H"], "r²SCAN+rVV10 with spin–orbit coupling": ["0.71: filled"]}, "nearest_atoms": ["H 0.00 0.00 0.00", "W 1.56 -1.00 0.00", "W -0.08 1.85 0.00", "W -2.06 -1.19 0.00", "Se 1.60 0.93 -1.68", "Se 1.60 0.93 1.68", "Se -0.20 -2.01 -1.61", "Se -0.20 -2.01 1.61", "Se -1.84 0.83 -1.61", "Se -1.84 0.83 1.61", "W 3.23 1.87 0.00"]}, {"charge": -1, "method": "HSE06", "net_spin_μB": 0, "structure": "One H lies in the sheet's middle plane, leaning from its nearest atom, with 1 W at 1.66 Å.", "largest_moments_μB": ["W 0.59", "W -0.59"], "Bader_charges_e": ["H -0.23"], "one_electron_levels_in_the_gap_eV": {"HSE06": ["0.96: up, filled, 65% on W, 26% on Se, 9% on H", "0.96: down, filled, 65% on W, 26% on Se, 9% on H"], "r²SCAN+rVV10 with spin–orbit coupling": ["0.91 (×2): filled"]}, "charge_correction_eV": 0.72, "nearest_atoms": ["H 0.00 0.00 0.00", "W 0.00 1.66 0.00", "W 1.81 -1.52 0.00", "W -1.82 -1.52 0.00", "Se 1.69 0.52 1.61", "Se 1.69 0.52 -1.61", "Se -1.69 0.52 -1.61", "Se -1.69 0.52 1.61", "Se 0.00 -2.37 1.61", "Se 0.00 -2.37 -1.61", "W 3.38 1.50 0.00", "W -3.38 1.50 0.00", "Se 0.00 3.50 1.70", "Se 0.00 3.50 -1.70"], "next_states_found": [{"higher_by_eV": {"HSE06": 0.07}, "net_spin_μB": 0, "structure": "One H lies in the sheet's middle plane, leaning from its nearest atom, with 1 W at 1.64 Å."}]}], "run_times": ["r²SCAN+rVV10 single point in our DFT code (48 atoms): 22 s on 4 vCPUs (AMD EPYC).", "r²SCAN+rVV10 rough relaxations of the search, up to eight in turn, in our DFT code, 19 runs (49 atoms): 69 to 2,930 s each on 4 vCPUs (AMD EPYC 9755).", "relaxations with a learned potential, and not DFT (49 atoms): 5 s on one shared H100.", "r²SCAN+rVV10 single point in our DFT code, 5 runs (108 to 109 atoms): 76 to 176 s each on 16 vCPUs (AMD EPYC, AMD EPYC 9755, Intel Xeon, Intel Xeon 6975P-C).", "r²SCAN+rVV10 relaxation in our DFT code, 10 runs (109 atoms): 120 to 757 s each on 16 vCPUs (AMD EPYC 9755, Intel Xeon 6975P-C, Intel Xeon Platinum 8488C).", "HSE06 single point in our DFT code (108 atoms): 506 s on 16 vCPUs (AMD EPYC 9755).", "HSE06 relaxation in our DFT code, 8 runs (109 atoms): 14 to 44 s each on one H100.", "HSE06 search for a lower electronic state in our DFT code, 3 runs (109 atoms): 55 to 232 s each on one H100.", "r²SCAN+rVV10 search for a lower electronic state in our DFT code, 4 runs (109 atoms): 504 to 1,893 s each on 16 vCPUs (AMD EPYC 9755, Intel Xeon 6975P-C).", "screened hybrid single point in our DFT code (108 atoms): 36 s on one H100.", "screened hybrid single point with a search for a lower electronic state in our DFT code, 3 runs (109 atoms): 60 to 186 s each on one H100.", "rev-vdW-DF2 single point in our DFT code (108 atoms): 247 s on 16 vCPUs (Intel Xeon).", "rev-vdW-DF2 relaxation with a search for a lower electronic state in our DFT code, 3 runs (109 atoms): 158 to 762 s each on 16 vCPUs (AMD EPYC 9755).", "r²SCAN+rVV10 spin–orbit single point in our DFT code (108 atoms): 15 s on one H100.", "r²SCAN+rVV10 spin–orbit single point with a search for a lower electronic state in our DFT code, 3 runs (109 atoms): 24 to 55 s each on one H100."]}